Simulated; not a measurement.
{"film": "amorphous SiOCN with 11% H", "gas": "HF", "method": "Plane-wave PAW DFT in VASP 6.6.1, at Γ, in fixed periodic cells with one neutral molecule or atom of the gas. The learned potential PET-MAD-S 1.6, with D3, proposed the sites and paths, and chose the optimiser's steps. Any structure here was then relaxed on r²SCAN+rVV10's own forces, with a cutoff of 400 eV and VASP's standard PAW datasets for most non-metals. Those settings also gave the vibrations, and leave multiple bonds such as N₂'s about 1% too long. Energies are single points at those structures, with more accurate datasets and a cutoff of 600 eV, in r²SCAN+rVV10, rev-vdW-DF2, PBE0-D3(BJ) and r²SCAN. The last lacks long-range dispersion, and any of them may prefer another site or path than the first's. Spin is assumed to be absent. Energies have no zero-point or thermal term, unless they say so.", "cells": "The film is modelled by 5 periodic cells, with no surface, which were chosen from 12 for a low energy and a wide gap. Each was built from chosen groups, with no dangling bond, by Wooten, Winer and Weaire's bond switching on our own rough springs, at a chosen 2.25 g/cm³, so its chemistry is assumed, and a deposited film has more defects. The learned potential PET-MAD-S 1.6 then relaxed each, with or without a brief anneal, and kept whichever of 40 or more local disturbances lowered it, and r²SCAN+rVV10 relaxed it to zero stress. This case tried 5 of them, with their atoms relaxed again in VASP.", "check_against_measurements": "This case has no verdict of its own. r²SCAN+rVV10's medians, with zero-point energy, were compared with measurements by marks that were set beforehand. Plain, melt-quenched amorphous SiO₂ passes, against silica glass. For He, Ne, H₂, O₂, Ar and N₂ the barriers to diffusion are off by 0.11 eV (14%) on average, and the permeabilities, at 200 to 1,000 °C, by a factor of 5. With Kr too, the permeabilities' activation energies are off by 0.16 eV (19%). Ar's barriers are too high, and O₂'s and N₂'s too low. SiO₂ of ordinary density that was built by bond switching is too open: its permeabilities are about 30 times too high, and their activation energies just miss their mark of 25%. A looser set of four barriers to diffusion, whose real films may differ from these cells, is off by 44%, and misses its mark of 35%. He's in amorphous ZrSiO₄ is within 1%, and water's is too low by under 10% in SiO₂ and by about a quarter in porous SiCOH, but H₂'s in hydrogenated carbon is six times too high. Against membranes that probably have pores or defects, with no mark, the activation energies of He and H₂ in SiC:H are six to eight times too high, and in the most methylated SiCOH, He's is about 20% too high and CO₂'s a third of the measured one. So a deposited film may pass a gas far more easily than these cells do.", "known_errors": "These are of the barrier to permeation in r²SCAN+rVV10, with percentages of the values' mean size. A case's cells scatter by 0.42 eV (37%) on average, as a standard deviation, so a median of five is itself rough. In cells of 22 films, nearly all of light elements, eight k-points or single points in a second code (our DFT code) each moved it by under 0.01 eV (under 1%) on average. Relaxing at the final settings moved it by 0.02 eV (1%), mostly through one cell that fell by a fifth. In the learned potential, eight copies of the cell with one molecule lowered it by 0.04 eV (3%) on average, and by up to 0.12 eV, in the 20 that converged. A harder search from another seed gave the same value, to 0.03 eV, in 24 of 28 cells, a lower one in two, a higher one in one, and no path in one. ", "film_alone": {"atoms_in_a_cell": {"Si": 40, "O": 40, "N": 18, "C": 10, "H": 14}, "density_g_per_cm3": 2.34, "median_gap_at_Γ_eV": {"r²SCAN+rVV10": 4.68, "rev-vdW-DF2": 4.05, "PBE0-D3(BJ)": 6.46, "r²SCAN": 4.78}}, "definitions": "A cell's path is the lowest that was found on which the gas can go on without end, in any one direction, through the periodic film. A window is a narrow place between two voids, and a top is a maximum of the energy along a path. The barrier to permeation is the highest top's energy minus the free gas's, and is negative where the whole path lies below that. The barrier to diffusion is that top's energy minus the cell's lowest site's, for a gas that has come to equilibrium among the sites. The gas has to stay whole, with no new covalent bond, though it may bind to a metal's ion, and H₂O, NH₃, HF and H₂ to any cation. Nothing here includes pinholes, cracks, grain boundaries, pores wider than a cell or transport after a reaction, any of which can carry far more in a real film. The potential searched the windows, dropping any hop in which the gas reacts, and it alone shows that a path joins up. DFT converged those of its tops that could be the highest, and their rivals, and then relaxed to both sides of the highest. A ring is a loop of the film's bonds at that top. The gas is followed in straight lines from the top to the minima on both sides, and may cross the smallest ring well before or after the top, which counts only if that ring is still whole. A larger ring is also named if one was found around the gas at the top. A top's lowest vibration is taken for the one along the path, and is left out. The gas's vibrations are harmonic, with the film held. One whose force constant is negative or under 0.05 eV/Å² is listed as soft, and is raised to that wherever it's used. The film's strain energy is that of its atoms as they stand, with the gas taken away, minus the relaxed film's. Two of the film's atoms count as bonded up to 0.33 Å beyond their covalent radii's sum, but not a metal to a metal, Si or Ge, nor two cations that only share an edge. A bond is listed as broken or made only if their distance also changes by more than 0.5 Å.", "cells_with_a_value": 5, "doubts": ["Some of these results are doubtful; see the notes after them."], "median_barrier_to_permeation_eV": {"r²SCAN+rVV10": -0.22, "rev-vdW-DF2": -0.1, "PBE0-D3(BJ)": -0.12, "r²SCAN": -0.07}, "methods_with_dispersion_agree_on_that": {"on_the_sign": true, "spread_eV": 0.12, "as_a_percent_of_r²SCAN+rVV10's": 55}, "median_barrier_to_diffusion_eV": {"r²SCAN+rVV10": 0.6, "rev-vdW-DF2": 0.64, "PBE0-D3(BJ)": 0.66, "r²SCAN": 0.63}, "r²SCAN+rVV10's_medians_with_the_gas's_zero-point_energy_eV": {"permeation": -0.19, "diffusion": 0.59}, "rough_permeability": {"about": "By transition-state theory at each cell's highest top alone: (kT/h) × (q_top/q_gas) × exp(−E/kT) × L²/(3V) ÷ RT. E is the barrier to permeation with no zero-point energy, L the path's repeat and V the cell's volume. q_top is the partition function of the gas's vibrations there, less the lowest, and q_gas the free ideal gas's in a unit volume, both from the bottoms of their wells. Every method takes r²SCAN+rVV10's vibrations. For a dilute gas, the flux through a film is this times the difference in pressure, divided by the thickness. It leaves out other paths and tops, tunnelling, the film's own motion and any change in the film on heating. It's therefore uncertain by a power of ten at best, and by many where the barrier is high, the film is cold or the cells differ. At 25 °C the median cell's lowest site would be half full at about 1e0 Pa, above which the gas isn't dilute and this may not hold.", "median_log10_of_mol_per_m_s_Pa": {"25 °C": {"r²SCAN+rVV10": -10.6, "rev-vdW-DF2": -12.6, "PBE0-D3(BJ)": -12.4, "r²SCAN": -13.1}, "200 °C": {"r²SCAN+rVV10": -11.7, "rev-vdW-DF2": -13.0, "PBE0-D3(BJ)": -12.8, "r²SCAN": -13.3}, "400 °C": {"r²SCAN+rVV10": -12.2, "rev-vdW-DF2": -13.1, "PBE0-D3(BJ)": -13.0, "r²SCAN": -13.3}}, "r²SCAN+rVV10's_in_each_cell": {"25 °C": [-8.7, -10.6, -14.2, -7.7, -30.0], "200 °C": [-10.5, -11.7, -14.2, -9.7, -24.6], "400 °C": [-11.3, -12.2, -14.1, -10.7, -21.9]}}, "by_cell": {"cell 1": {"search": "The potential tried 73 windows and relaxed 61 hops among 44 sites, in 30,776 force calls. The path repeats after 11.7 Å. DFT was run at 7 of its 9 tops, and at 5 of rival paths.", "highest_top": {"energy_above_the_free_gas_eV": {"r²SCAN+rVV10": -0.34, "rev-vdW-DF2": -0.25, "PBE0-D3(BJ)": -0.23, "r²SCAN": -0.19}, "r²SCAN+rVV10": {"it_is": "a converged saddle", "zero-point_energy_above_the_free_gas's_eV": 0.04, "gas's_wavenumbers_per_cm": [60, 110, 140, 440, 3980], "gas's_bonds_Å": [0.935], "nearest_contacts_Å": "H···O 2.33, H···N 2.81, F···O 2.92, H···Si 2.94, H···H 2.98, F···N 3.05", "gas's_Bader_charge": -0.02, "from_its_centre_to_the_untouched_film's_nearest_atom_Å": 2.74, "film's_largest_move_Å": "H 0.13", "film's_strain_energy_eV": 0.02, "film's_bonds_changed": "none", "gas's_atoms_from_its_centre_Å": "F -0.03 0.01 0.03; H 0.65 -0.21 -0.57", "film's_atoms_within_4_Å_of_that_centre": "O 1.70 -2.13 0.21; O -1.84 -0.58 2.25; Si 2.11 -1.42 1.68; O -1.26 2.47 -1.31; H 2.55 1.05 1.35; N 0.22 1.48 2.69; N 1.26 2.27 -1.74; Si -0.57 0.00 3.09; C 0.75 -1.41 3.01; O 0.98 3.20 0.88; Si -0.25 2.33 -2.61; C 3.13 0.15 1.61; Si -0.26 2.96 1.89; H 2.12 2.10 -2.26; H -2.85 -1.68 -1.94; N -1.79 3.23 1.13; Si 1.42 3.59 -0.62; H -0.02 0.19 -3.91; H -1.69 0.56 -3.50"}}, "barrier_to_diffusion_eV": {"r²SCAN+rVV10": 0.32, "rev-vdW-DF2": 0.34, "PBE0-D3(BJ)": 0.35, "r²SCAN": 0.33}, "the_step_across_that_top_in_r²SCAN+rVV10": {"gas's_move_Å": 2.3, "film's_largest_move_Å": 0.1, "smallest_ring_found_that_the_gas_passes_through": "Si₁₁C₂N₃O₆", "top_above_the_minima_on_its_two_sides,_at_the_relaxations'_settings_eV": [0.33, 0.27]}}, "cell 2": {"search": "The potential tried 74 windows and relaxed 40 hops among 50 sites, in 31,080 force calls. The path repeats after 11.4 Å. DFT was run at 8 of its 14 tops, and at 4 of rival paths.", "highest_top": {"energy_above_the_free_gas_eV": {"r²SCAN+rVV10": -0.22, "rev-vdW-DF2": -0.1, "PBE0-D3(BJ)": -0.12, "r²SCAN": -0.07}, "r²SCAN+rVV10": {"it_is": "a converged saddle", "zero-point_energy_above_the_free_gas's_eV": 0.03, "gas's_wavenumbers_per_cm": [70, 90, 170, 420, 3900], "gas's_bonds_Å": [0.937], "nearest_contacts_Å": "H···H 1.78, H···C 2.27, H···H 2.32, H···H 2.34, H···O 2.51, F···H 2.63", "gas's_Bader_charge": -0.04, "from_its_centre_to_the_untouched_film's_nearest_atom_Å": 2.33, "film's_largest_move_Å": "H 0.22", "film's_strain_energy_eV": 0.06, "film's_bonds_changed": "none", "gas's_atoms_from_its_centre_Å": "F -0.03 0.00 0.03; H 0.65 0.02 -0.61", "film's_atoms_within_4_Å_of_that_centre": "H -1.21 -0.53 -1.92; H -1.19 -2.36 -0.01; H 1.68 -0.15 -2.05; O -0.55 -0.63 2.62; H 2.01 0.65 1.90; H -1.65 1.91 1.60; O 1.36 2.31 -1.33; H 2.78 -0.86 -0.85; C 2.68 -0.08 -1.62; N -1.29 2.07 -2.09; C -1.31 -1.31 -2.70; Si 2.78 1.65 -0.94; H -2.12 2.15 -1.50; N 2.06 0.03 2.70; Si -2.08 -0.13 2.74; H -1.45 -2.26 -2.17; Si -0.02 3.12 -1.56; N -2.39 1.46 2.14; O 2.91 1.91 0.66; C -1.87 -3.14 0.37; O -0.59 3.63 -0.13; Si 0.72 -0.47 3.60; H -3.76 -0.24 -0.08; O -2.98 -1.21 2.02; O 1.27 -2.53 -2.56; Si 0.28 -1.69 -3.61"}}, "barrier_to_diffusion_eV": {"r²SCAN+rVV10": 0.6, "rev-vdW-DF2": 0.64, "PBE0-D3(BJ)": 0.66, "r²SCAN": 0.63}, "the_step_across_that_top_in_r²SCAN+rVV10": {"gas's_move_Å": 3.4, "film's_largest_move_Å": 0.4, "smallest_ring_found_that_the_gas_passes_through": "Si₁₂CN₅O₆", "top_above_the_minima_on_its_two_sides,_at_the_relaxations'_settings_eV": [0.43, 0.34]}}, "cell 3": {"search": "The potential tried 73 windows and relaxed 41 hops among 49 sites, in 23,648 force calls. The path repeats after 11.6 Å. DFT was run at 3 of its 10 tops, and at 0 of rival paths.", "highest_top": {"energy_above_the_free_gas_eV": {"r²SCAN+rVV10": -0.03, "rev-vdW-DF2": 0.12, "PBE0-D3(BJ)": 0.07, "r²SCAN": 0.12}, "r²SCAN+rVV10": {"it_is": "a converged saddle", "zero-point_energy_above_the_free_gas's_eV": 0.04, "gas's_wavenumbers_per_cm": [110, 120, 230, 460, 3840], "gas's_bonds_Å": [0.941], "nearest_contacts_Å": "H···N 2.16, F···H 2.22, H···N 2.31, H···Si 2.56, F···O 2.61, F···O 2.70", "gas's_Bader_charge": -0.04, "from_its_centre_to_the_untouched_film's_nearest_atom_Å": 2.16, "film's_largest_move_Å": "H 0.16", "film's_strain_energy_eV": 0.1, "film's_bonds_changed": "none", "gas's_atoms_from_its_centre_Å": "F 0.04 -0.02 0.03; H -0.66 0.32 -0.50", "film's_atoms_within_4_Å_of_that_centre": "H 0.43 1.87 1.12; O 2.18 0.56 -1.34; O -1.37 -1.88 1.40; N -2.72 -0.35 -0.40; C 1.47 2.17 1.30; H 1.86 1.31 1.87; Si -2.23 -1.95 -0.03; O -1.39 -2.33 -1.36; N -1.89 2.00 -1.50; Si 2.53 1.86 -0.35; O -2.42 1.89 1.05; Si -2.84 0.59 -1.82; Si -3.34 0.55 0.90; Si 2.38 -0.60 -2.51; O 1.96 -2.10 -2.04; Si -2.00 2.95 -0.11; Si -1.91 -1.19 2.78; O -1.16 0.11 3.39; O -2.01 0.09 -3.09; H -1.56 2.44 -2.36"}}, "barrier_to_diffusion_eV": {"r²SCAN+rVV10": 0.75, "rev-vdW-DF2": 0.84, "PBE0-D3(BJ)": 0.77, "r²SCAN": 0.75}, "the_step_across_that_top_in_r²SCAN+rVV10": {"gas's_move_Å": 0.3, "film's_largest_move_Å": 0.3, "top_above_the_minima_on_its_two_sides,_at_the_relaxations'_settings_eV": [0.09, 0.07]}}, "cell 4": {"search": "The potential tried 74 windows and relaxed 58 hops among 46 sites, in 30,365 force calls. The path repeats after 11.5 Å. DFT was run at 5 of its 8 tops, and at 1 of rival paths.", "highest_top": {"energy_above_the_free_gas_eV": {"r²SCAN+rVV10": -0.37, "rev-vdW-DF2": -0.32, "PBE0-D3(BJ)": -0.32, "r²SCAN": -0.25}, "r²SCAN+rVV10": {"it_is": "a converged saddle", "zero-point_energy_above_the_free_gas's_eV": 0.03, "gas's_wavenumbers_per_cm": [60, 70, 110, 360, 3930], "gas's_bonds_Å": [0.937], "nearest_contacts_Å": "H···O 2.33, F···H 2.53, F···H 2.56, H···O 2.61, H···N 2.64, H···Si 2.84", "gas's_Bader_charge": -0.03, "from_its_centre_to_the_untouched_film's_nearest_atom_Å": 2.55, "film's_largest_move_Å": "H 0.06", "film's_strain_energy_eV": 0.03, "film's_bonds_changed": "none", "gas's_atoms_from_its_centre_Å": "F -0.03 0.03 -0.03; H 0.49 -0.53 0.51", "film's_atoms_within_4_Å_of_that_centre": "H 1.09 -0.69 -2.18; H -0.89 0.96 -2.25; O 0.75 -2.72 1.27; O 2.51 -1.94 -0.36; O 1.78 2.16 -1.90; N 2.60 -0.81 2.08; C -0.60 1.10 -3.30; C 1.04 -1.22 -3.15; Si 1.56 -3.24 -0.08; Si 1.62 -2.15 2.57; Si 3.56 -1.26 0.71; N 0.55 -3.58 -1.41; Si 1.08 1.88 -3.35"}}, "barrier_to_diffusion_eV": {"r²SCAN+rVV10": 0.38, "rev-vdW-DF2": 0.37, "PBE0-D3(BJ)": 0.36, "r²SCAN": 0.37}, "the_step_across_that_top_in_r²SCAN+rVV10": {"gas's_move_Å": 3.8, "film's_largest_move_Å": 0.1, "top_above_the_minima_on_its_two_sides,_at_the_relaxations'_settings_eV": [0.31, 0.16]}}, "cell 5": {"search": "The potential tried 71 windows and relaxed 14 hops among 49 sites, in 14,073 force calls. The path repeats after 11.4 Å. DFT was run at 1 of its 5 tops, and at 0 of rival paths.", "highest_top": {"energy_above_the_free_gas_eV": {"r²SCAN+rVV10": 0.81, "rev-vdW-DF2": 0.97, "PBE0-D3(BJ)": 0.93, "r²SCAN": 0.98}, "r²SCAN+rVV10": {"it_is": "a converged saddle", "zero-point_energy_above_the_free_gas's_eV": 0.09, "gas's_wavenumbers_per_cm": [230, 410, 690, 990, 3190], "gas's_bonds_Å": [0.967], "nearest_contacts_Å": "H···O 1.43, H···O 2.24, F···O 2.35, H···Si 2.39, F···O 2.51, H···O 2.54", "gas's_Bader_charge": -0.06, "from_its_centre_to_the_untouched_film's_nearest_atom_Å": 1.57, "film's_largest_move_Å": "H 1.47", "film's_strain_energy_eV": 0.79, "film's_bonds_changed": "none", "gas's_atoms_from_its_centre_Å": "F -0.03 0.04 0.00; H 0.54 -0.74 -0.05", "film's_atoms_within_4_Å_of_that_centre": "O 0.92 -2.12 -0.07; O 0.65 2.26 -0.35; O -1.58 -1.78 0.91; O -2.05 1.31 -0.75; O 2.55 0.15 0.36; Si 2.13 1.66 -0.20; Si -0.88 2.45 -0.85; Si -0.40 -2.83 0.64; Si -3.01 -1.25 1.41; O 2.70 1.72 -1.73; Si 2.31 -2.78 -0.66; Si -3.51 1.32 0.02; O -1.43 3.45 0.30; O -0.54 2.52 2.74; N -3.86 -0.34 0.23; N 3.29 -1.60 -1.40; Si 3.90 -0.49 -0.26; O -2.81 -0.34 2.76; O 2.93 2.49 0.96; O -0.83 -3.84 -0.56; N -0.88 2.98 -2.50"}}, "barrier_to_diffusion_eV": {"r²SCAN+rVV10": 1.45, "rev-vdW-DF2": 1.55, "PBE0-D3(BJ)": 1.5, "r²SCAN": 1.49}, "the_step_across_that_top_in_r²SCAN+rVV10": {"gas's_move_Å": 4.7, "film's_largest_move_Å": 0.3, "smallest_ring_found_that_the_gas_passes_through": "Si₇N₂O₅", "top_above_the_minima_on_its_two_sides,_at_the_relaxations'_settings_eV": [1.31, 1.28]}}}, "notes_on_the_results": {"doubts": ["The gas broke up or bonded to the film in 72 of the learned potential's 910 relaxations to a site. Those runs are left out. Many starts force it into tight places, so that share isn't a likelihood. Such a reaction could hold it more tightly, or carry it through in another form. A path also has to go round any hop in which it reacts, which can make the barrier far higher.", "In cell 2, r²SCAN+rVV10 confirmed no saddle at 1 of the path's tops, and slid well aside and below the proposal there, so the value may be too low.", "Across cell 3's highest top the gas's centre moves only 0.3 Å, so there it only turns or shifts, and a lower path may avoid that."]}, "run_times": ["r²SCAN+rVV10 relaxation and vibrations of the free gas, in VASP (2 atoms): 341 s on 16 vCPUs (Intel Xeon).", "single points in r²SCAN+rVV10, then rev-vdW-DF2, then r²SCAN, then PBE0-D3(BJ), in VASP, 16 runs (2 to 124 atoms): 238 to 1,784 s each on 16 vCPUs (AMD EPYC, Intel Xeon).", "r²SCAN+rVV10 relaxation of the film alone, in VASP, 6 runs (122 atoms): 182 to 496 s each on 16 vCPUs (AMD EPYC, Intel Xeon).", "the search for sites and paths with the learned potential PET-MAD-S 1.6, 5 runs (124 atoms): 3,268 to 6,073 s each on 16 vCPUs (AMD EPYC, Intel Xeon).", "r²SCAN+rVV10 relaxation of the gas at a site, in VASP, 20 runs (124 atoms): 130 to 1,180 s each on 16 vCPUs (AMD EPYC, Intel Xeon).", "r²SCAN+rVV10 search for the saddle at a top, in VASP, 34 runs (124 atoms): 345 to 4,699 s each on 16 vCPUs (AMD EPYC, Intel Xeon).", "r²SCAN+rVV10 relaxations from both sides of the highest top, in VASP, 5 runs (124 atoms): 678 to 1,698 s each on 16 vCPUs (AMD EPYC).", "single points in r²SCAN+rVV10, in VASP, 10 runs (122 atoms): 221 to 363 s each on 16 vCPUs (AMD EPYC, Intel Xeon).", "r²SCAN+rVV10 vibrations of the gas in the held film, in VASP, 10 runs (124 atoms): 445 to 1,202 s each on 16 vCPUs (AMD EPYC, Intel Xeon)."]}